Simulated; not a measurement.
{"formula": "Y2Co", "space_group": "C2/m", "property": "relaxed structure and formation energy", "method": {"name": "r²SCAN", "program": "dft", "known_error": "On magnetic metals in our tests, it missed measured formation enthalpies by 0.08 eV per atom and volumes by 2% on average. Its competing phases and elements may have used one too. Put on one zero, their energies agreed within 0.13 meV per atom in nine of ten, but about one magnetic run in fifty ended in another state."}, "notes": ["A learned potential took the relaxation's first steps, and DFT finished it. No distortion of lower symmetry was looked for, except any that an order of spins or orbitals brings, so the crystal may be unstable against one.", "The hull is built from a list of measured and predicted phases of these elements, in the same method. Most of those were relaxed by a learned potential and then loosely by DFT, which in a few left the potential's cell as it was.", "In our tests the cohesive energies of 22 transition metals missed by 0.4 eV per atom on average, and a compound carries its elements' errors in proportion.", "The states at the Fermi level are averaged over about 0.1 eV.", "A label such as Y1 counts that element's sites, in the structure's order.", "r²SCAN puts the magnetic metals Cr, Fe and Co too low in energy beside many of their compounds, so one that has been made can seem unstable, most of all where that element is among its competing phases. In our tests, the formation energies of CoSb, Co₂P, Zr₂Co, HfCo₂, FeGe, FeSi and Cr₃Si lay about 0.1 to 0.2 eV per atom above measured ones, but those of Pt's alloys with Cr or Fe (CrPt₃, FePt, FePt₃ and Fe₃Pt) lay about as far below.", "r²SCAN can give a metal moments that are too large, or that the real one lacks, and can choose the wrong order."], "caution": "Some of these results are doubtful; see the notes after them.", "values": {"formation_energy_eV_per_atom": -0.052, "energy_above_hull_meV_per_atom": 26, "cohesive_energy_eV_per_atom": 4.37, "band_gap_eV": 0.0, "states_at_fermi_level_per_eV_per_atom": 0.6, "unenhanced_sommerfeld_coefficient_mJ_per_K2_per_mol_of_atoms": 1.41, "density_g_per_cm3": 5.24, "volume_Å3_per_atom": 25.0, "magnetic_order": "antiferromagnetic", "kind_of_order_is_decided_in_this_method": true, "net_moment_μB_per_formula_unit": 0.0, "dimensions_of_bonding": 3, "is_polar": false, "nearest_neighbours_Å": {"Y–Co": 2.83}, "neighbours": {"Y1": "4 Co (2 at 2.84 and 2 at 2.88 Å) and 4 Y (1 at 3.39, 1 at 3.58 and 2 at 3.60 Å)", "Y2": "3 Co at 2.83 Å and 6 Y at 3.46 to 3.61 Å", "Co": "7 Y (3 at 2.83, 2 at 2.84 and 2 at 2.88 Å) and 1 Co at 2.86 Å"}, "lowest_mixture_of_other_formulas": [{"formula": "YCo", "space_group": "R-3m", "share_of_atoms": 0.667, "formation_energy_eV_per_atom": -0.116, "structure_is_from": "the Materials Project"}, {"formula": "Y", "share_of_atoms": 0.333}], "energy_above_that_mixture_meV_per_atom": 26}, "structure": {"cell": {"a": 12.48, "b": 3.602, "c": 8.14, "beta": 124.93}, "sites": [["Y", "4i", 0.0846, 0, 0.3954], ["Y", "4i", 0.3326, 0, 0.9234], ["Co", "4i", 0.3782, 0, 0.3067]], "relaxed_in": "r²SCAN", "before_relaxation": {"source": "a calculated one from the Alexandria database", "space_group": "C2/m", "cell": {"a": 12.141, "b": 3.715, "c": 8.035, "beta": 126.06}, "sites": [["Y", "4i", 0.0753, 0, 0.3769], ["Y", "4i", 0.3217, 0, 0.9111], ["Co", "4i", 0.3837, 0, 0.3161]]}}, "notes_on_the_results": {"notes": ["The formation energy is relative to hcp Y (ferromagnetic in r²SCAN, unlike the real metal; the moments lower it by about 40 meV per atom) and ferromagnetic fcc Co (lower in r²SCAN than its usual form).", "Learned potentials relaxed some other structures of this formula and put them higher, and DFT didn't calculate them, so one may still be lower."]}, "run_times": {"relaxation_and_ground_state": ["The learned potential PET-OMat, first guess at the structure, which DFT may not use (6 atoms): 21 s on 4 vCPUs (Intel Xeon).", "r²SCAN single point, 12 runs: from 11 s (6 atoms, 240 k-points, light settings) to 3.7 min (12 atoms, 120 k-points, spin-polarised, light settings) on 4 vCPUs, summing to 10 min.", "r²SCAN single point, 6 runs (12 atoms, spin-polarised, light settings): from 7 s (120 k-points) to 48 s (144 k-points) on 16 vCPUs, summing to 96 s.", "r²SCAN single point (12 atoms, 324 k-points, spin-polarised): 3 s on one H100 GPU.", "r²SCAN relaxation, 2 runs (spin-polarised): 20 s (12 atoms, 144 k-points, 6 steps) and 58 s (6 atoms, 240 k-points, 8 steps) on 16 vCPUs.", "r²SCAN single point with band energies (12 atoms, 324 k-points, bands at 203 k-points, spin-polarised): 5 s on one H100 GPU.", "Together these used 89 vCPU-minutes and 8 s of an H100."]}}